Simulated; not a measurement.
{"formula": "C13H12N4O", "space_group": "P2_1", "property": "effective masses", "method": {"name": "r²SCAN+rVV10 without spin–orbit coupling or phonons, as the bare bands' conductivity masses, averaged over each edge's carriers at 300 K", "program": "The DFT code and BoltzTraP2 26.3.1"}, "notes": ["A carrier's mass is the harmonic mean over directions.", "The distance to the next band is the least at one k-point, among the states within 0.1 eV of the edge.", "A density-of-states mass gives the effective density of states at 300 K, and can lie under the conductivity mass where a band isn't parabolic.", "Values are capped at 50 mₑ. A heavier mass is only rough, and the interpolation's noise can make it far too light.", "Coordinates of k are in the reciprocal axes of the conventional cell.", "The remaining notes are on the crystal's structure and ground state.", "In a crystal of molecules, the gap in r²SCAN+rVV10 was typically 35 to 45% narrower than by G₀W₀ in our tests."], "caution": "The crystal's structure or ground state is in some doubt; see the notes after the results.", "values": {"electron_mass_mₑ": 7.0, "electron_masses_by_direction_mₑ": {"along a": 3.5, "along b": 8.5, "normal to the ab plane": 37}, "electron_density_of_states_mass_mₑ": 8.1, "effective_density_of_conduction_states_at_300_K_per_cm3": 5.8e+20, "conduction_bottom_at": "zone-boundary point k = (0, 0, 0.5)", "distance_to_the_next_conduction_band_eV": 0.0, "hole_mass_mₑ": 11, "hole_masses_by_direction_mₑ": {"along a": 6.0, "along b": 10, "normal to the ab plane": "over 50"}, "hole_density_of_states_mass_mₑ": 9.5, "effective_density_of_valence_states_at_300_K_per_cm3": 7.4e+20, "valence_top_at": "near k = (0.5, 0.33, −0.5)", "distance_to_the_next_valence_band_eV": 0.0}, "structure": {"cell": {"a": 4.239, "b": 8.199, "c": 16.031, "beta": 93.09}, "sites": [["C", "2a", 0.0553, 0, 0.2548], ["C", "2a", 0.0107, 0.4218, 0.0619], ["C", "2a", 0.0474, 0.5121, 0.5916], ["C", "2a", 0.1009, 0.5738, 0.6719], ["C", "2a", 0.1887, 0.584, 0.5244], ["C", "2a", 0.1794, 0.1553, 0.7106], ["C", "2a", 0.3281, 0.5785, 0.1304], ["C", "2a", 0.2785, 0.2534, 0.785], ["C", "2a", 0.2992, 0.7081, 0.6848], ["C", "2a", 0.3076, 0.4621, 0.8724], ["C", "2a", 0.3888, 0.7169, 0.5376], ["C", "2a", 0.4434, 0.7787, 0.618], ["C", "2a", 0.5127, 0.7226, 0.1473], ["H", "2a", -0.0764, 0.1612, 0.6979], ["H", "2a", 0.1496, 0.0957, 0.216], ["H", "2a", 0.1113, 0.9097, 0.4191], ["H", "2a", 0.1402, 0.5356, 0.4621], ["H", "2a", 0.151, 0.8848, 0.9895], ["H", "2a", 0.2482, 0.9193, 0.2758], ["H", "2a", 0.2442, 0.0285, 0.7211], ["H", "2a", 0.2553, 0.5813, 0.8967], ["H", "2a", 0.2906, 0.1983, 0.6545], ["H", "2a", 0.3416, 0.758, 0.7471], ["H", "2a", 0.398, 0.381, 0.3706], ["H", "2a", 0.5065, 0.7715, 0.4861], ["O", "2a", 0.15, 0.5702, 0.0573], ["N", "2a", 0.0921, 0.3456, 0.13], ["N", "2a", 0.1666, 0.4072, 0.7994], ["N", "2a", 0.2999, 0.4479, 0.1756], ["N", "2a", 0.4975, 0.8538, 0.0935]], "relaxed_in": "r²SCAN+rVV10", "starting_structure": "a measured one from the Crystallography Open Database"}, "ground_state": {"method": "r²SCAN+rVV10", "program": "dft", "energy_above_hull_meV_per_atom": 241, "magnetic_order": "none"}, "notes_on_the_results": {"notes": ["Two bands meet at the conduction bottom, to within 5 meV.", "Holes, whose edge lies at a point near k = (0.5, 0.33, −0.5): 6.05 mₑ along a, 10.2 along b and 720 normal to the ab plane, with a harmonic mean of 11.3. Their density-of-states mass, with all bands and valleys, is 9.53 mₑ. At the edge's own wavevector, the next band lies 0.04 eV lower. Among the states within 0.1 eV of the edge, that vertical distance falls to zero.", "The remaining notes are on the crystal's structure and ground state.", "Its volume ends 7% smaller and its cell's a ends 8% shorter than in the measured structure from which it began. The calculation leaves out thermal and zero-point expansion."], "on_the_method": {"known_error": "We have no test on crystals of molecules or on bands as narrow as its electrons' and holes', whose masses depend strongly on the functional, and whose real carriers often hop as small polarons."}}, "run_times": {"this_property": ["r²SCAN+rVV10 single point with band energies, 6 runs (60 atoms, 16 k-points): from 12 s (bands at 2 k-points) to 3.6 min (bands at 320 k-points) on 16 vCPUs (Intel Xeon), summing to 8.6 min.", "BoltzTraP2, band interpolation and Boltzmann transport (60 atoms, 7 bands, 399 irreducible k-points): 4 s on 4 vCPUs (AMD EPYC).", "Together these used 2.3 vCPU-hours."]}}